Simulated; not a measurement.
{"formula": "NaHoP4O12", "space_group": "P2_1/c", "property": "band gap", "method": {"name": "HSE06, without phonons or spin–orbit coupling", "program": "our DFT code"}, "notes": ["Real 4f levels can lie within the gap, and absorb light below it.", "Coordinates of k are in the reciprocal axes of the conventional cell.", "The remaining notes are on the crystal's structure and ground state.", "Ho is calculated as trivalent, with its 4f electrons held in the core, so their moment and levels are left out. Its PAW file is pslibrary's, regenerated with an added f projector that was set by agreement with VASP."], "values": {"band_gap_eV": 7.7, "gap_type": "direct", "valence_top_at": "Γ", "conduction_bottom_at": "Γ", "least_direct_gap_eV": 7.7}, "structure": {"cell": {"a": 7.151, "b": 12.991, "c": 11.957, "beta": 126.04}, "sites": [["Na", "4e", 0.0615, 0.2228, 0.0617], ["Ho", "4e", 0.4636, 0.2189, 0.9766], ["P", "4e", 0.0054, 0.6035, 0.2558], ["P", "4e", 0.1117, 0.6152, 0.7368], ["P", "4e", 0.3455, 0.6291, 0.1969], ["P", "4e", 0.4336, 0.0915, 0.7017], ["O", "4e", 0.0741, 0.5123, 0.792], ["O", "4e", 0.0937, 0.6279, 0.1636], ["O", "4e", 0.1017, 0.1491, 0.8973], ["O", "4e", 0.1936, 0.6109, 0.4071], ["O", "4e", 0.2057, 0.1676, 0.2973], ["O", "4e", 0.2225, 0.689, 0.8538], ["O", "4e", 0.2906, 0.5807, 0.7049], ["O", "4e", 0.3334, 0.7125, 0.1075], ["O", "4e", 0.3474, 0.1637, 0.584], ["O", "4e", 0.3531, 0.5214, 0.1352], ["O", "4e", 0.366, 0.1114, 0.7962], ["O", "4e", 0.4758, 0.1327, 0.151]], "relaxed_in": "r²SCAN", "starting_structure": "a calculated one from the Materials Project"}, "ground_state": {"method": "r²SCAN", "program": "our DFT code", "energy_above_hull_meV_per_atom": 0, "band_gap_eV": 6.52, "magnetic_order_without_4f_moments": "none"}, "notes_on_the_results": {"notes": ["The valence bands are as high at a point near k = (0.25, 0, −0.25), to within 0.01 eV."], "on_the_method": {"known_error": "In our tests on 19 crystals other than halides to which it gave over 6 eV, HSE06 missed the measured gap, mostly an edge of absorption, by 0.65 eV on average, and was usually too narrow."}}, "run_times": {"this_property": ["Our DFT code, HSE06 single point with band energies (72 atoms, 8 k-points, bands at 5 k-points): 12 min on 32 vCPUs (AMD EPYC)."]}}